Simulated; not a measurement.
{"formula": "ScRh7", "space_group": "Fm-3m", "property": "plasma frequency and Fermi velocity", "method": {"name": "r²SCAN", "program": "The DFT code and BoltzTraP2 26.3.1", "known_error": "In our tests on 28 metals, its plasma frequencies missed the measured ones by 13% in the median and were mostly too high, most of all in the magnets Fe and FeSn, at 1.7 and 2.6 times the measured."}, "notes": ["BoltzTraP2 interpolated the bands from 72 irreducible k-points. The sums over the Fermi surface are at 300 K, without spin–orbit coupling. The plasma frequency is Drude's, unscreened. All electrons are taken to have one mean free path λ, which isn't calculated. Correlations that make electrons heavier are left out."], "values": {"plasma_frequency_eV": 6.86, "rms_fermi_velocity_1e5_m_per_s": 5.6, "resistivity_times_mean_free_path_1e-16_ohm_m2": 6.15}, "structure": {"cell": {"a": 7.68}, "sites": [["Sc", "4a", 0, 0, 0], ["Rh", "4b", 0.5, 0.5, 0.5], ["Rh", "24d", 0, 0.25, 0.25]], "relaxed_in": "r²SCAN", "starting_structure": "a calculated one from the Alexandria database"}, "ground_state": {"method": "r²SCAN", "program": "dft", "energy_above_hull_meV_per_atom": 0, "magnetic_order": "none"}, "notes_on_the_results": {"notes": ["On their own k-mesh, these sums have 0.81 states per eV and atom at the Fermi level."]}, "run_times": {"this_property": ["r²SCAN single point with band energies, 2 runs (8 atoms, 7×7×7 k-mesh): 5 s (bands at 35 k-points) and 7 s (bands at 72 k-points) on 4 vCPUs (AMD EPYC).", "r²SCAN single point with band energies (8 atoms, 7×7×7 k-mesh, bands at 320 k-points): 11 s on 16 vCPUs (AMD EPYC).", "BoltzTraP2, band interpolation and Boltzmann transport, 2 runs (8 atoms, 13 bands): 12 s (35 irreducible k-points) and 12 s (72 irreducible k-points) on 4 vCPUs (Intel Xeon).", "Together these used 5.3 vCPU-minutes."]}}